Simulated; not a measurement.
{"formula": "V2Pd9Sn", "space_group": "P4/mmm", "property": "orbital make-up of the electronic states", "method": {"name": "r²SCAN, with Löwdin's projections of the states", "program": "our DFT code", "known_error": "In our tests on 61 crystals, our DFT code and VASP agreed within 0.05 eV on a centre and 1 point on a share nine times in ten, but another choice of orbitals often changes a share by 10 to 60% of itself, and typically moves a centre by 0.1 eV, or by 0.3 for an early metal's d and 0.7 for a metal's p."}, "notes": ["Our DFT code projects the states on free atoms' orbitals, made orthogonal by Löwdin's method, and our own script averages over energy, so counts and shares are approximate.", "A shell's centre is the mean energy of the middle 80% of its filled states, over all its element's atoms, and its marks are the means around their 10% and 90% points. Its count includes its share of the bonds, so a formally empty shell has one too.", "Energies are from the Fermi level, and states are counted down to −12 eV, or −17 for V 3d, Sn 5s and Sn 5p. A shell may have gaps between its marks, so its centre is a mean and needn't be a level. Weight in a distant band can pull a mark far out, and the centre too.", "Densities of states are of both spins, and are converged to about 5%, except beside narrow peaks and in dips. Those at the Fermi level are averaged over about 0.1 eV, so beside a steep edge they take in its tail.", "The rest of the states lies in shells that aren't named, such as most elements' outer s, or in no orbital, as between the atoms. Most metals' empty p shells aren't projected on, so their neighbours' counts and shares take in part of that weight.", "These states are calculated without spin–orbit coupling, which would split Sn 5p.", "The remaining notes are on the crystal's structure and ground state.", "r²SCAN can give a metal moments that are too large, or that the real one lacks, and can choose the wrong order."], "structure": {"cell": {"a": 3.914, "c": 11.805}, "sites": [["V", "2g", 0, 0, 0.335], ["Pd", "1c", 0.5, 0.5, 0], ["Pd", "2e", 0, 0.5, 0.5], ["Pd", "2h", 0.5, 0.5, 0.3368], ["Pd", "4i", 0, 0.5, 0.1748], ["Sn", "1a", 0, 0, 0]], "relaxed_in": "r²SCAN", "starting_structure": "a calculated one from the Alexandria database"}, "values": {"filled_shells": {"V 3d": {"electrons_per_atom": 3.6, "centre_eV": -1.96, "lower_mark_eV": -4.6, "upper_mark_eV": -0.3}, "Pd 4d": {"electrons_per_atom": 9.3, "centre_eV": -3.06, "lower_mark_eV": -4.9, "upper_mark_eV": -1.1}, "Sn 5s": {"electrons_per_atom": 1.4, "centre_eV": -7.79, "lower_mark_eV": -9.8, "upper_mark_eV": -1.3}, "Sn 5p": {"electrons_per_atom": 2.4, "centre_eV": -4.43, "lower_mark_eV": -6.1, "upper_mark_eV": -1.2}}, "states_at_the_fermi_level_per_eV_per_atom": 0.39, "mean_states_per_eV_per_atom_in_ranges_from_the_fermi_level": {"−1.5 to 0 eV": 1.0, "−0.3 to 0 eV": 0.7, "0 to 0.3 eV": 0.45, "0 to 1.5 eV": 0.64}, "shares_at_the_fermi_level_percent": {"V 3d": 42, "Pd 4d": 40, "Sn 5p": 5, "Sn 5s": 1, "the rest": 12}, "states_at_the_fermi_level_per_eV_per_atom_of_its_element": {"V 3d": 1.0, "Pd 4d": 0.21, "Sn 5s": 0.038, "Sn 5p": 0.26}}, "ground_state": {"method": "r²SCAN", "program": "our DFT code", "energy_above_hull_meV_per_atom": 7, "magnetic_order": "antiferromagnetic"}, "notes_on_the_results": {"notes": ["Within 1.5 eV of the Fermi level the density of states, per eV and atom and averaged over about 0.1 eV, is highest (1.34) at the lower end of that range. Within 1.5 eV of the Fermi level it is lowest (0.31) at +0.90 eV."]}, "run_times": {"this_property": ["Our DFT code, r²SCAN single point with density of states (12 atoms, 243 k-points, 1,734-point k-mesh for the density of states, spin-polarised): 2.5 min on 16 vCPUs (Intel Xeon)."]}}